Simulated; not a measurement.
{"formula": "Sc4O5", "space_group": "I4/m", "property": "surface energy and work function", "of": {"face": "(0 0 1)", "termination": "Sc4O5, with Sc4O5 at 2.17 Å beneath it as cut"}, "method": {"name": "r²SCAN on a slab", "program": "dft", "known_error": "In our r²SCAN tests, work functions were 0.2 eV too low on average and up to 0.7 (37 faces of 16 crystals), and five elements' mean surface energies within 21% of measurement; compounds' are untested."}, "notes": ["Those differ slightly, which adds to the error of any difference between the runs, and can by itself fail a check.", "The surface stress is rough: in our test on one face of a metal, it went from 0.8 to 1.9 N/m with the mesh and the thickness.", "The cut breaks 16.6 Sc–O (2.17 Å) bonds per nm², for the two new faces together.", "The slab is bare and stoichiometric. A learned potential (PET-OMat) chose its cut and starting positions, from which r²SCAN relaxed it. A reconstruction may have been missed, and no other thickness was tried."], "caution": "Some of these results are doubtful; see the notes after them.", "structure": {"cell": {"a": 6.948, "c": 4.333}, "sites": [["Sc", "8h", 0.1057, 0.2914, 0], ["O", "2a", 0, 0, 0], ["O", "8h", 0.1848, 0.6022, 0]], "relaxed_in": "r²SCAN", "starting_structure": "a calculated one from the Alexandria database", "slab": {"atoms": 45, "thickness_A": 10.8, "surface_cell": {"a": 6.95, "b": 6.95, "gamma": 90.0}}}, "values": {"surface_energy_J_per_m2": 1.1, "work_function_eV": null, "tensile_surface_stress_averaged_over_directions_N_per_m": 2.4, "outer_atoms_move_out_from_slab_middle_A": {"Sc": -0.06, "O": {"least": -0.01, "greatest": 0.22}}}, "ground_state": {"method": "r²SCAN", "program": "dft", "energy_above_hull_meV_per_atom": 89, "magnetic_order": "none"}, "notes_on_the_results": {"notes": ["The slab holds its electrons so weakly that some spill across the vacuum. So its levels are unreliable, and aren't given as values."]}, "run_times": {"this_property": ["The learned potential PET-OMat, first guess at the structure, which DFT may not use (9 atoms): 14 s on 4 vCPUs (AMD EPYC).", "The learned potential PET-OMat, screening and relaxations of candidate slabs, 3 runs (at most 112 atoms): from 32 s (1 face) to 3.2 min (14 faces) on 16 vCPUs, summing to 4.3 min.", "r²SCAN relaxation in a fixed cell (45 atoms, 36 k-points, cell with vacuum, 6 steps): 2.4 min on 4 vCPUs (Intel Xeon Platinum 8175M).", "r²SCAN relaxation in a fixed cell, 3 runs (cell with vacuum): from 40 s (27 atoms, 49 k-points, 6 steps) to 69 s (54 atoms, 36 k-points, 7 steps) on 16 vCPUs (AMD EPYC), summing to 2.7 min.", "r²SCAN single point (45 atoms, 64 k-points, cell with vacuum): 2.9 min on 4 vCPUs (Intel Xeon 6975P-C).", "r²SCAN single point (9 atoms, 1,920 k-points): 4.8 min on 4 vCPUs (AMD EPYC 7R43).", "r²SCAN single point, 5 runs: from 32 s (9 atoms, 2,366 k-points) to 1.7 min (54 atoms, 78 k-points, cell with vacuum) on 16 vCPUs, summing to 5.1 min.", "r²SCAN single point (9 atoms, 2,178 k-points): 55 s on 4 vCPUs (AMD EPYC 9R45).", "Together these used 4.0 vCPU-hours.", "These runs were for 4 cuts of its faces together."]}}